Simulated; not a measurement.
{"formula": "Fe5Ge", "space_group": "P-3m1", "property": "surface energy and work function", "of": {"face": "(1 0 -1 1)", "termination": "half a plane of Fe, with Fe2Ge at 1.44 Å beneath it as cut"}, "method": {"name": "r²SCAN on a slab", "program": "dft", "known_error": "In our r²SCAN tests on four faces of Fe and Ni, work functions were 0.25 to 1.0 eV too low, and Fe's mean surface energy matched measurement; other magnets' are untested."}, "notes": ["The slab was started in the crystal's magnetic order, and no other was tried at the face.", "The surface stress is rough: in our test on one face of a metal, it went from 0.8 to 1.9 N/m with the mesh and the thickness.", "The moments are sizes, for each element's outermost atoms, however deep those lie. Each is within a sphere whose radius is about 0.4 of its atom's shortest bond, so a change in that bond at the face changes the value by that alone.", "The cut leaves half of one plane on each side, and a face that ends in a whole plane can have very different values.", "The cut breaks 44.2 Fe–Fe (2.46 to 2.92 Å) and 24.1 Fe–Ge (2.50 to 2.86 Å) bonds per nm², for the two new faces together.", "The slab is bare and stoichiometric. A learned potential (PET-OMat) chose its cut and starting positions, from which r²SCAN relaxed it. A reconstruction may have been missed, and no other thickness was tried.", "The remaining notes are on the crystal's structure and ground state.", "r²SCAN puts the magnetic metals Cr, Fe and Co too low in energy beside many of their compounds, so one that has been made can seem unstable, most of all where that element is among its competing phases.", "r²SCAN can give a metal moments that are too large, or that the real one lacks, and can choose the wrong order."], "values": {"surface_energy_J_per_m2": 2.28, "work_function_eV": 3.83, "tensile_surface_stress_averaged_over_directions_N_per_m": 2.3, "outer_atoms_move_out_from_slab_middle_A": {"Fe": {"least": -0.12, "greatest": 0.02}}, "moment_within_spheres_of_topmost_atoms_μB": {"Fe": 2.96}, "their_moment_within_spheres_in_the_crystal_μB": {"Fe": 2.69}}, "structure": {"cell": {"a": 4.07, "c": 5.004}, "sites": [["Fe", "1a", 0, 0, 0], ["Fe", "2d", "1/3", "2/3", 0.1737], ["Fe", "2d", "1/3", "2/3", 0.682], ["Ge", "1b", 0, 0, 0.5]], "relaxed_in": "r²SCAN", "starting_structure": "a calculated one from the Open Quantum Materials Database", "slab": {"atoms": 48, "thickness_A": 11.5, "surface_cell": {"a": 4.07, "b": 12.24, "gamma": 90.0}}}, "ground_state": {"method": "r²SCAN", "program": "dft", "energy_above_hull_meV_per_atom": 7, "magnetic_order": "ferromagnetic"}, "run_times": {"this_property": ["The learned potential PET-OMat, first guess at the structure, which DFT may not use (6 atoms): 6 s on 4 vCPUs (AMD EPYC).", "The learned potential PET-OMat, screening and relaxations of candidate slabs, 3 runs (at most 96 atoms): from 29 s (1 face) to 1.8 min (14 faces) on 16 vCPUs, summing to 3.0 min.", "r²SCAN relaxation in a fixed cell (18 atoms, 81 k-points, spin-polarised, cell with vacuum, 5 steps): 82 s on 4 vCPUs (Intel Xeon 6975P-C).", "r²SCAN relaxation in a fixed cell, 3 runs (spin-polarised, cell with vacuum): from 41 s (18 atoms, 72 k-points, 6 steps) to 2.6 min (48 atoms, 27 k-points, 6 steps) on 16 vCPUs (AMD EPYC), summing to 5.2 min.", "r²SCAN single point, 4 runs (spin-polarised): from 40 s (6 atoms, 2,548 k-points) to 3.7 min (18 atoms, 196 k-points, cell with vacuum) on 4 vCPUs, summing to 9.5 min.", "r²SCAN single point, 4 runs (spin-polarised): from 30 s (18 atoms, 154 k-points, cell with vacuum) to 2.2 min (48 atoms, 70 k-points, cell with vacuum) on 16 vCPUs (AMD EPYC), summing to 5.8 min.", "Together these used 4.5 vCPU-hours.", "These runs were for 4 cuts of its faces together."]}}